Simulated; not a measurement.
{"formula": "La4Ir2In5", "space_group": "P2/m", "property": "optical response and colour of a metal", "method": {"name": "r²SCAN", "program": "dft", "known_error": "In our tests on 21 metals, its reflectance near 633 nm missed the measured one by 4 percentage points in the median, but by 19 to 28 in copper, TiN and AuAl₂, and in an earlier test by 38 in VN."}, "notes": ["The spectrum is that of independent particles, without local fields or spin–orbit coupling. The free electrons' damping isn't calculated, but taken as 0.1 eV. The transitions between bands are smeared by 0.1 eV, and their lifetimes, which would smooth peaks and dips, are left out.", "A reflectance is a flat surface's at normal incidence, and the colour is that of its mirror reflection in daylight. They and ε are means over polarisations. The film is free-standing and has that mean ε, and the sunlight is AM1.5G. The sphere is far smaller than the wavelength, and a value for a range is a mean over photon energy.", "r²SCAN misplaces the f levels of La, so the transitions from or to them are unreliable.", "The lowest plasmon is taken as the first energy at which ε₁ rises through zero with an ε₂ under 2, or under 5 if that zero is sharp. The strongest peak of energy loss can lie far higher. Over 8 eV ε₁ often grazes zero, so the plasmon can be many eV wide, and another zero could have counted. Its energy hasn't been tested against measurement."], "values": {"unscreened_plasma_energy_of_free_electrons_eV": 3.51, "least_unscreened_plasma_energy_over_polarisations_eV": 3.05, "polarisation_of_plasmon_and_onset": "in the direction in which the crystal conducts best", "lowest_plasmon_eV": 12.17, "interband_onset_eV": null, "reflectance_percent": {"450 nm": 51, "550 nm": 55, "633 nm": 58, "650 nm": 59}, "permittivity_at_633_nm": {"ε1": -5.0, "ε2": 17}, "interband_ε2": {"0.5 eV": 87, "0.75 eV": 54, "1 eV": 37, "1.25 eV": 28, "1.5 eV": 23, "2 eV": 17, "3 eV": 11, "5 eV": 7.9}, "plasmonic_quality_−ε1/ε2_at_633_nm": 0.29, "colour_CIELAB": {"L*": 79, "a*": 1, "b*": 4, "C*": 5}, "sunlight_absorbed_by_an_opaque_piece_percent": 39, "daylight_through_a_10_nm_film_percent": 28, "width_of_hyperbolic_range_eV": 0.0, "absorption_of_a_small_sphere_in_water_um2_per_um3": {"400 to 700 nm": 20, "700 to 1350 nm": 5.4}, "mean_interband_ε2_from_800_to_2500_nm": 42}, "structure": {"cell": {"a": 7.912, "b": 3.881, "c": 9.828, "beta": 93.77}, "sites": [["La", "2m", 0.2792, 0, 0.5535], ["La", "2m", 0.3303, 0, 0.1498], ["Ir", "2n", 0.4191, 0.5, 0.3556], ["In", "1b", 0, 0.5, 0], ["In", "2n", 0.0473, 0.5, 0.318], ["In", "2n", 0.3157, 0.5, 0.8444]], "relaxed_in": "r²SCAN", "starting_structure": "a calculated one from the Alexandria database"}, "ground_state": {"method": "r²SCAN", "program": "dft", "energy_above_hull_meV_per_atom": 71, "magnetic_order": "none"}, "notes_on_the_results": {"notes": ["The free electrons' plasma energy is 3.51 eV (4.2 along b, 3.1 at 25° from a and 3.1 at 21° from c). The plasmon is given for light polarised in the direction in which the crystal conducts best. That polarisation's ε₁ first rises through zero at 3.46 eV, but with an ε₂ of 8.8 that is too damped to count as a plasmon. The lowest zero that is sharp, or has little loss, is the plasmon at 12.17 eV.", "For light polarised in the direction in which the crystal conducts best, the ε₂ of the transitions between bands is already over 1 at 0.3 eV, the lowest energy that is looked at, so no onset is given. A clear window, in which it stays under 1 just above the plasmon, is looked for only where the plasmon lies under 5 eV.", "At 633 nm, depending on the polarisation, the reflectance runs from 56 to 61%, a contrast of 5 points.", "The absorption of a small sphere of it in water has no strong, clear peak between 0.5 and 5 eV, but rises to 68 μm² per μm³ by 5 eV. The sphere's plasmon needs ε₁ near −3.5 and a small ε₂.", "From 3.65 eV to 4.08 eV, ε₁ is negative for one polarisation and positive for another, and that is the widest of several such stretches. But to count as hyperbolic it has to be larger in size than ε₂ in both, and no such range is 0.05 eV wide. Within that stretch it comes nearest at 3.92 eV, where ε is −2.0 + 12i along c and 0.90 + 9.3i along b."]}, "run_times": {"this_property": ["r²SCAN single point with independent-particle optics (11 atoms, 216 k-points, 108-point k-mesh for the optics, 215 bands, k·p interpolation between the k-points): 95 s on 16 vCPUs (AMD EPYC)."]}}